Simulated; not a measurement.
{"formula": "NbIr2Cu", "space_group": "I4/mmm", "property": "electric field gradients and quadrupole couplings", "method": {"name": "r²SCAN", "program": "dft", "known_error": "These runs use's own PAW data, which differ from the ground state's."}, "notes": ["The gradients are for atoms at rest. Vzz is the tensor's principal value of largest size. A coupling is the size of eQVzz/h, for the isotope's tabulated quadrupole moment Q (Stone, IAEA, INDC(NDS)-0833, 2021).", "Spin–orbit coupling is left out, which can move the gradients at and beside Ir. In our tests it moved some heavy elements' by next to nothing, and Bi's in Bi₂Se₃ by over half."], "caution": "Some of these results are doubtful; see the notes after them.", "structure": {"cell": {"a": 3.98, "c": 7.301}, "sites": [["Nb", "2a", 0, 0, 0], ["Ir", "4d", 0, 0.5, 0.25], ["Cu", "2b", 0, 0, 0.5]], "relaxed_in": "r²SCAN", "starting_structure": "a calculated one from the Alexandria database"}, "values": {"sites": {"Nb": {"Vzz_1e21_V_per_m2": -4.0, "asymmetry": 0.0, "isotope": "93Nb", "quadrupole_coupling_size_MHz": 31.0, "highest_NQR_line_MHz": 5.16}, "Ir": {"Vzz_1e21_V_per_m2": 14.6, "asymmetry": 0.0, "Vzz_axis": "along c", "isotope": "191Ir", "quadrupole_coupling_size_MHz": 288, "highest_NQR_line_MHz": 144}, "Cu": {"Vzz_1e21_V_per_m2": -2.17, "asymmetry": 0.0, "isotope": "63Cu", "quadrupole_coupling_size_MHz": 11.5, "highest_NQR_line_MHz": 5.77}}}, "ground_state": {"method": "r²SCAN", "program": "dft", "energy_above_hull_meV_per_atom": 61, "magnetic_order": "none"}, "notes_on_the_results": {"notes": ["By Löwdin's projections in the DFT code, Ir's d orbitals hold 8.01 electrons, and dxy + dx²−y² − (dxz + dyz)/2 − dz² is −0.07, with z along the axis of Vzz. These counts move charge from anions to cations, so they compare only between sites with like neighbours, and to about 0.03 electron. A positive imbalance makes Vzz more positive, but uneven p orbitals, which aren't counted, often outweigh it.", "The gradient at Ir is less sure than the known error says.", "At Nb and Cu, a coarser mesh of k-points may change the gradient by up to a quarter, or by 0.04 × 10²¹ V/m² where it is small."]}, "run_times": {"this_property": ["r²SCAN single point with electric field gradients (4 atoms, 18,000 k-points): 2.2 min on 4 vCPUs (Intel Xeon).", "r²SCAN single point with electric field gradients on a coarser k-mesh as a check (4 atoms, 6,912 k-points): 35 s on 4 vCPUs (Intel Xeon).", "r²SCAN single point (4 atoms, 3,456 k-points): 20 s on 4 vCPUs (AMD EPYC).", "Together these used 13 vCPU-minutes."]}}